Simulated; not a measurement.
{"formula": "FeCu4Zn5", "space_group": "P4/mmm", "property": "optical response and colour of a metal", "method": {"name": "r²SCAN", "program": "dft", "known_error": "In our tests on 21 metals, its reflectance near 633 nm missed the measured one by 4 percentage points in the median, but by 19 to 28 in copper, TiN and AuAl₂, and in an earlier test by 38 in VN."}, "notes": ["The spectrum is that of independent particles, without local fields or spin–orbit coupling. The free electrons' damping isn't calculated, but taken as 0.1 eV. The transitions between bands are smeared by 0.1 eV, and their lifetimes, which would smooth peaks and dips, are left out.", "A reflectance is a flat surface's at normal incidence, and the colour is that of its mirror reflection in daylight. They and ε are means over polarisations. The film is free-standing and has that mean ε, and the sunlight is AM1.5G. The sphere is far smaller than the wavelength, and a value for a range is a mean over photon energy.", "r²SCAN puts the filled d bands of Cu too high, so any transitions from them begin too low, in a true metal by some tenths of an eV. These are the figures of the magnetic order that is given, and can change much with that order. The plasma energy and colour can be far off if the moments are false.", "The lowest plasmon is taken as the first energy at which ε₁ rises through zero with an ε₂ under 2, or under 5 if that zero is sharp. The strongest peak of energy loss can lie far higher. Over 8 eV ε₁ often grazes zero, so the plasmon can be many eV wide, and another zero could have counted. Its energy hasn't been tested against measurement.", "The remaining notes are on the crystal's structure and ground state.", "r²SCAN puts the magnetic metals Cr, Fe and Co too low in energy beside many of their compounds, so one that has been made can seem unstable, most of all where that element is among its competing phases.", "r²SCAN can give a metal moments that are too large, or that the real one lacks, and can choose the wrong order."], "caution": "The crystal's structure or ground state is in some doubt; see the notes after the results.", "values": {"unscreened_plasma_energy_of_free_electrons_eV": 7.78, "least_unscreened_plasma_energy_over_polarisations_eV": 7.47, "polarisation_of_plasmon_and_onset": "none, as they are those of the mean ε", "lowest_plasmon_eV": 12.86, "interband_onset_eV": null, "reflectance_percent": {"450 nm": 50, "550 nm": 65, "633 nm": 72, "650 nm": 73}, "permittivity_at_633_nm": {"ε1": -13, "ε2": 12}, "interband_ε2": {"0.5 eV": 75, "0.75 eV": 29, "1 eV": 15, "1.25 eV": 11, "1.5 eV": 11, "2 eV": 11, "3 eV": 11, "5 eV": 6.4}, "plasmonic_quality_−ε1/ε2_at_633_nm": 1.1, "colour_CIELAB": {"L*": 84, "a*": 1, "b*": 13, "C*": 13}, "sunlight_absorbed_by_an_opaque_piece_percent": 24, "daylight_through_a_10_nm_film_percent": 35, "width_of_hyperbolic_range_eV": 0.0, "absorption_of_a_small_sphere_in_water_um2_per_um3": {"400 to 700 nm": 22, "700 to 1350 nm": 2.7}, "mean_interband_ε2_from_800_to_2500_nm": 23}, "structure": {"cell": {"a": 2.676, "c": 17.426}, "sites": [["Fe", "1a", 0, 0, 0], ["Cu", "2g", 0, 0, 0.2029], ["Cu", "2g", 0, 0, 0.4008], ["Zn", "1d", 0.5, 0.5, 0.5], ["Zn", "2h", 0.5, 0.5, 0.1036], ["Zn", "2h", 0.5, 0.5, 0.3017]], "relaxed_in": "r²SCAN", "starting_structure": "a calculated one from the Alexandria database"}, "ground_state": {"method": "r²SCAN", "program": "dft", "energy_above_hull_meV_per_atom": 27, "magnetic_order": "ferromagnetic", "kind_of_order_is_decided_in_this_method": false}, "notes_on_the_results": {"notes": ["The free electrons' plasma energy is 7.78 eV (7.9 across c and 7.5 along c). With the transitions between bands, the lowest plasmon lies at 12.86 eV, where the mean ε₁ rises through zero and ε₂, with the free electrons' part, is 1.3.", "Up to 8 eV, the mean ε₂ of the transitions between bands has a local peak of 11 at 3.2 eV. It is already over 1 at 0.3 eV, the lowest energy that is looked at, so no onset is given. A clear window, in which it stays under 1 just above the plasmon, is looked for only where the plasmon lies under 5 eV.", "At 633 nm, depending on the polarisation, it reflects 71% across c and 74% along c, a contrast of 3 points.", "The absorption of a small sphere of it in water has no strong, clear peak between 0.5 and 5 eV, but rises to 83 μm² per μm³ by 5 eV. The sphere's plasmon needs ε₁ near −3.5 and a small ε₂.", "The remaining notes are on the crystal's structure and ground state.", "The magnetic order is undecided, since the lowest states are too close to rank with confidence."]}, "run_times": {"this_property": ["r²SCAN single point with independent-particle optics (10 atoms, 676 k-points, 338-point k-mesh for the optics, 126 bands, k·p interpolation between the k-points, spin-polarised): 3.1 min on 4 vCPUs (AMD EPYC)."]}}